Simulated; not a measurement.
{"formula": "Sr3Ti2O7", "space_group": "I4/mmm", "property": "relaxed structure and ground state", "method": {"name": "SCAN", "program": "VASP 6.6.1", "in_general": "The crystal is relaxed with density functional theory in VASP, a plane-wave PAW code, using SCAN, a meta-GGA functional, with spin. DFT starts from a learned potential's guess (PET-MAD or PET-OMat) where that lies near the starting structure, and from the starting structure too where the guess goes far. A few collinear magnetic orders are tried wherever a moment survives, and the relaxation keeps the starting symmetry unless such an order lowers it. All this is at 0 K, for perfectly ordered crystals, without zero-point energy, spin–orbit coupling, a Hubbard U or long-range dispersion forces. VASP gives the energies, forces and stresses, and our own optimiser moves the atoms and the cell, with the stress corrected for the finite cutoff."}, "structure": {"cell": {"a": 3.89, "c": 20.315}, "sites": [["Sr", "2a", 0, 0, 0], ["Sr", "4e", 0, 0, 0.1844], ["Ti", "4e", 0, 0, 0.4027], ["O", "2b", 0, 0, 0.5], ["O", "4e", 0, 0, 0.3066], ["O", "8g", 0, 0.5, 0.0958]], "relaxed_in": "SCAN", "starting_structure": "a measured one from the Crystallography Open Database", "before_relaxation": {"space_group": "I4/mmm", "cell": {"a": 3.899, "c": 20.4}, "sites": [["Sr", "2a", 0, 0, 0], ["Sr", "4e", 0, 0, 0.185], ["Ti", "4e", 0, 0, 0.405], ["O", "2b", 0, 0, 0.5], ["O", "4e", 0, 0, 0.31], ["O", "8g", 0, 0.5, 0.095]]}}, "values": {"volume_Å3_per_atom": 12.81, "density_g_per_cm3": 5.08, "formation_energy_eV_per_atom": -3.424, "band_gap_eV": 2.37, "least_direct_gap_eV": 2.65, "magnetic_order": "none"}, "measured": ["Measured at an unlisted temperature: a = 3.899 Å and c = 20.400 Å (Roczniki Chemii 33, 239, 1959; COD 1530317). The relaxed volume is 0.9% smaller. In the measured cell, the relaxed fractional coordinates put every atom within 0.07 Å of its measured place."], "notes_on_the_results": {"notes": ["Relaxed Sr₃Ti₂O₇: space group I4/mmm, 12 atoms in the primitive cell, 12.81 Å³ per atom, 5.08 g/cm³", "Neighbours: Sr1 has 12 O at 2.75 Å [SrO₁₂ cuboctahedron]. Sr2 has 9 O (1 at 2.48, 4 at 2.65 and 4 at 2.76 Å). Ti has 6 O (5 at 1.95 and 1 at 1.98 Å) [TiO₆ octahedron]. O1 has 2 Ti at 1.98 Å (180° apart) and 4 Sr at 2.75 Å. O2 has 1 Ti at 1.95 Å and 5 Sr (1 at 2.48 and 4 at 2.76 Å). O3 has 2 Ti at 1.95 Å (178° apart) and 4 Sr (2 at 2.65 and 2 at 2.75 Å). The shortest Sr–Ti distance is 3.27 Å, Sr–Sr 3.75 Å and Ti–Ti 3.89 Å.", "Formation energy: −3.424 eV per atom, from fcc Sr (space group Fm-3m, ferromagnetic in SCAN, unlike the real metal), ω-Ti (space group P6/mmm, ferrimagnetic in SCAN, unlike the real metal; SCAN puts this form 27 meV per atom lower than hcp Ti) and O₂ molecules.", "Magnetism: no moments survive from a start with parallel spins.", "Band gap (SCAN): 2.37 eV, indirect, from the zone-boundary point k = (0.5, 0.5, 0) to Γ. The least direct gap is 2.65 eV, at Γ. Here k is in the reciprocal axes of the conventional cell."]}, "run_times": {"this_calculation": ["VASP, SCAN single point, 2 runs (12 atoms): 2.3 min (49 k-points, spin-polarised, light settings) and 3.0 min (128 k-points) on 4 vCPUs (Intel Xeon).", "The learned potential PET-OMat, finite-difference Hessian to precondition DFT's relaxation (12 atoms): 11 s on 4 vCPUs (AMD EPYC).", "VASP, SCAN relaxation (12 atoms, 49 k-points, 3 steps): 4.6 min on 4 vCPUs (Intel Xeon).", "VASP, SCAN single point with band energies (12 atoms, 64 k-points, bands at 88 k-points): 7.0 min on 4 vCPUs (Intel Xeon).", "Together these used 68 vCPU-minutes."]}}